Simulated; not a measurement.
{"formula": "Cs2NbSCl5", "space_group": "I4mm", "property": "relaxed structure and formation energy", "method": {"name": "r²SCAN+rVV10", "program": "dft"}, "notes": ["A learned potential took the relaxation's first steps, and DFT finished it. No distortion of lower symmetry was looked for, except any that an order of spins or orbitals brings, so the crystal may be unstable against one.", "The hull is built from a list of measured and predicted phases of these elements, in the same method. Most of those were relaxed by a learned potential and then loosely by DFT, which in a few left the potential's cell as it was.", "In our tests the cohesive energies of 22 transition metals missed by 0.4 eV per atom on average, and a compound carries its elements' errors in proportion.", "A label such as Cl1 counts that element's sites, in the structure's order.", "The formation energy is relative to bcc Cs, bcc Nb, orthorhombic S₈ and Cl₂ molecules.", "Our list of phases has no other structure of this formula, so none was compared.", "The gap of a halide in r²SCAN+rVV10 is typically 25 to 35% too narrow, by our tests."], "structure": {"cell": {"a": 7.179, "c": 10.374}, "sites": [["Cs", "4b", 0, 0.5, 0], ["Nb", "2a", 0, 0, 0.2287], ["S", "2a", 0, 0, 0.0172], ["Cl", "2a", 0, 0, 0.4798], ["Cl", "8c", 0.2371, 0.2371, 0.2525]], "relaxed_in": "r²SCAN+rVV10", "before_relaxation": {"source": "a calculated one from the Alexandria database", "space_group": "I4mm", "cell": {"a": 7.449, "c": 10.941}, "sites": [["Cs", "4b", 0, 0.5, 0], ["Nb", "2a", 0, 0, 0.2304], ["S", "2a", 0, 0, 0.0277], ["Cl", "2a", 0, 0, 0.4707], ["Cl", "8c", 0.2302, 0.2302, 0.2529]]}}, "values": {"formation_energy_eV_per_atom": -1.935, "energy_above_hull_meV_per_atom": 0, "cohesive_energy_eV_per_atom": 3.93, "band_gap_eV": 2.16, "gap_is_direct": false, "least_direct_gap_eV": 2.23, "density_g_per_cm3": 3.53, "volume_Å3_per_atom": 29.7, "magnetic_order": "none", "dimensions_of_bonding": 3, "is_polar": true, "nearest_neighbours_Å": {"Nb–S": 2.19, "Nb–Cl": 2.42, "Cs–S": 3.59}, "neighbours": {"Cs": "2 S at 3.59 Å and 10 Cl (2 at 3.60, 4 at 3.61 and 4 at 3.65 Å) [CsS₂Cl₁₀ cuboctahedron]", "Nb": "1 S at 2.19 Å and 5 Cl (4 at 2.42 and 1 at 2.60 Å) [NbSCl₅ octahedron, uneven bonds, angles 84 to 96°]", "S": "1 Nb at 2.19 Å and 4 Cs at 3.59 Å", "Cl1": "1 Nb at 2.60 Å and 4 Cs at 3.60 Å", "Cl2": "1 Nb at 2.42 Å and 4 Cs (2 at 3.61 and 2 at 3.65 Å)"}, "lowest_mixture_of_other_formulas": [{"formula": "Cs2NbCl6", "space_group": "I4/mmm", "share_of_atoms": 0.5, "formation_energy_eV_per_atom": -2.057, "structure_is_by_analogy": true}, {"formula": "Cs5Nb2S4Cl9", "space_group": "Immm", "share_of_atoms": 0.444, "formation_energy_eV_per_atom": -1.842, "structure_is_from": "the Materials Project"}, {"formula": "NbS2Cl2", "space_group": "C2/m", "share_of_atoms": 0.056, "formation_energy_eV_per_atom": -1.283, "structure_is_from": "the Materials Project"}], "energy_above_that_mixture_meV_per_atom": -17}, "notes_on_the_results": {"notes": ["The relaxed crystal is itself among the listed phases, one from Alexandria.", "No moments survive from a start with parallel spins.", "The band gap is indirect, from Γ to the zone-boundary point k = (0, 0, 1). The least direct gap lies at Γ. Here k is in the reciprocal axes of the conventional cell."], "on_the_method": {"known_error": "On compounds with a large volume per atom in our tests, it missed measured formation enthalpies by 0.06 eV per atom and volumes by 1.7% on average. Its competing phases and elements may have used any of our builds. Put on one zero, their energies agreed within 0.13 meV per atom in nine of ten, but about one magnetic run in fifty ended in another state."}}, "run_times": {"relaxation_and_ground_state": ["The learned potential PET-MAD, first guess at the structure, which DFT may not use (9 atoms): 19 s on 4 vCPUs (Intel Xeon).", "r²SCAN+rVV10 single point, 2 runs (9 atoms): 16 s (75 k-points, spin-polarised) and 16 s (144 k-points) on 4 vCPUs (Intel Xeon).", "r²SCAN+rVV10 relaxation (9 atoms, 75 k-points, 7 steps): 22 s on 4 vCPUs (Intel Xeon).", "r²SCAN+rVV10 single point with band energies, 2 runs (9 atoms, 75 k-points): 18 s (bands at 11 k-points) and 20 s (bands at 42 k-points) on 4 vCPUs (Intel Xeon).", "Together these used 7.4 vCPU-minutes."]}}